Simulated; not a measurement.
{"formula": "Y3Al5S12", "space_group": "Ia-3d", "property": "band gap under pressure", "method": {"name": "r²SCAN, from cells of slightly less and more volume with the shape and atoms relaxed, at 0 K", "program": "dft", "known_error": "In our tests of r²SCAN on nine mostly stiff crystals without moments, the gap's dE/d ln V was on average 1.0 eV from the measured one and its dE/dP 7 meV per GPa, though a soft crystal's error per GPa can be many times that."}, "notes": ["The remaining notes are on the crystal's structure and ground state.", "The gap in r²SCAN is typically 20 to 30% too narrow, by our tests."], "caution": "Some of these results are doubtful; see the notes after them.", "structure": {"cell": {"a": 14.869}, "sites": [["Y", "24c", 0.125, 0, 0.25], ["Al", "16a", 0, 0, 0], ["Al", "24d", 0.375, 0, 0.25], ["S", "96h", 0.0284, 0.0572, 0.6492]], "relaxed_in": "r²SCAN", "starting_structure": "a calculated one from the Alexandria database"}, "values": {"gap_slope_with_pressure_meV_per_GPa": -9.7, "gap_slope_with_log_volume_eV": 0.82, "least_direct_gap_slope_with_log_volume_eV": 0.82, "hydrostatic_bulk_modulus_GPa": 84.5}, "ground_state": {"method": "r²SCAN", "program": "dft", "energy_above_hull_meV_per_atom": 0, "band_gap_eV": 2.5, "magnetic_order": "none"}, "notes_on_the_results": {"notes": ["With 2% less and more volume (steps of 0.02 in ln V), and the shape and atoms relaxed, the pressure changes by +1.76 and −1.62 GPa, which is a bulk modulus of 84.5 GPa.", "The r²SCAN gap changes by −20 meV when squeezed and by +13 meV when stretched, so dE/d ln V is 0.82 eV and dE/dP is −9.7 meV per GPa.", "The gap stays direct, so the least direct gap has nearly the same slope.", "A slope of under 1 eV in the volume is within the method's error, so even its sign is unsure."]}, "run_times": {"this_property": ["r²SCAN relaxation in a fixed cell, 3 runs (80 atoms, 3×3×3 k-mesh): from 15 s (2 steps) to 59 s (4 steps) on 16 vCPUs, summing to 95 s.", "r²SCAN single point with band energies, 3 runs (80 atoms, 2×2×2 k-mesh, bands at 16 k-points): 20 to 30 s each on 16 vCPUs (AMD EPYC), summing to 70 s.", "Together these used 44 vCPU-minutes."]}}